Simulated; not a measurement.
{"step": "cyclo[CH(SiCl2)CHCHCHCH]* → (Cp)* + SiCl2*", "abbreviations": {"Cp": "cyclopentadienyl, C5H5"}, "face": "TaSi₂(10-12)", "about": "Part of a network of reactions for the thermal atomic layer deposition of TaSi2 on itself. The slab was cut from the crystal at rev-vdW-DF2's lattice (a = 4.800, c = 6.586 Å), and is 7.6 Å thick, with its lowest 52% of atoms held and Si outermost. In rev-vdW-DF2 it had the lowest surface energy of 24 endings of 6 low-index faces that aren't polar, each in its smallest cell, at chemical potentials midway between those of the film's equilibria with its two neighbouring solids. In rev-vdW-DF2's tests of this slab with Cl, CO and an adatom, a finer k-mesh than the energies' moved an energy of adsorption by up to 0.009 eV (0.6%), a wider cell (where the site was the same) by 0.01 eV (0.7%), and more held layers by 0.06 eV (3.8%), where the percentages are of those energies' mean size.", "method": "Plane-wave PAW DFT in our DFT code. rev-vdW-DF2 made the structures and vibrations, from starts that learned potentials proposed, and r²SCAN+rVV10, optB88-vdW and RPBE are single points on those structures. optB88-vdW is close kin to rev-vdW-DF2, so their agreement shows little, and RPBE has no dispersion, so it binds large fragments too weakly. A star marks what is adsorbed. Each fragment is alone in its cell on a clean face, where a film that grows is crowded and rough. Energies are electronic, with no zero-point energy unless they say so. The slab is Ta27Si60, with its lowest 45 atoms held, in a cell of 1.53 nm² by 25 Å, with a dipole correction. Its k-mesh is 2×2 shifted for structures and 3×3 shifted for energies, which are extrapolated from a Gaussian smearing of 0.2 eV. Each energy had a search for lower electronic states. rev-vdW-DF2's also tested for a magnet, and the other methods have spin only where it found one. Wavenumbers are with the slab held still, so by the reduced mass the stretch of a bond to one of its atoms is too low, by up to about half where that atom is much the lighter. Reactants and products are each at their lowest found, and apart, from runs that aren't among those timed here. Atoms count as bonded within 1.22 times the sum of their covalent radii plus 0.1 Å, and hollows of different stacking aren't told apart.", "search": "The learned potential PET-MAD began 18 scans and 40 guesses with the bonds half made, and refined the lowest, which it also tried at 24 other places. Another learned potential climbed from 32 copies of the lowest tops. DFT tried 3 of the lowest paths, and a lower one may exist. Moves between sites and conformers are taken to be faster than the step. One calculator jumped between all these structures, which is the likely cause of any warning on its trajectory's energy.", "known_errors": ["Against 15 barriers of small molecules on Ru, Rh, Ir and NiAl, derived from measurements (three are those of functionals that match molecular beams, one of them RPBE), the mean absolute error was 0.41 eV (46% of the mean size) in rev-vdW-DF2, 0.50 (55%) in r²SCAN+rVV10, 0.35 (39%) in optB88-vdW and 0.16 (18%) in RPBE. On average rev-vdW-DF2 put the 7 from the gas 0.56 eV (77%) too low, the 5 splittings on the surface 0.29 eV (31%) too low and the 3 recombinations 0.28 eV (22%) too high. In rev-vdW-DF2, 29 differences between them of over 0.2 eV (0.87 on average) were 58% off, and 86% had the right sign. So rev-vdW-DF2 missed our pass mark (0.2 eV and 25%, with differences under 50% off and 85% right in sign). RPBE met it. Trends between faces are barely tested. No measured case had a halogen, a precursor or a large ligand, or was on Mo or a silicide.", "A random 162 steps were searched again on PET-MAD alone, about three times as hard and from another seed. In rev-vdW-DF2 its top was over 0.1 eV lower (about 14% of a typical barrier) in 24, and that much higher in 11. Only 10 of the lower ones were converged saddles that lead to the products, and those were at most 0.5 eV lower.", "As a test of the program alone, VASP made r²SCAN+rVV10 single points on the same structures for 1099 steps of smaller fragments without spin. Its barriers differed from our DFT code's by a mean 0.004 eV (0.6% of their mean size), and by at most 0.03."], "outcome": "In DFT a rough band between a minimum of the reactants and one of the products showed no saddle above both, so the top is the highest minimum on it.", "top_above_the_reactants_eV": {"rev-vdW-DF2": 0.94, "r²SCAN+rVV10": 0.99, "optB88-vdW": 0.85, "RPBE": 0.68, "range": "0.31 eV, 36% of their mean size (0.14 eV without RPBE)"}, "reaction_energy_eV": {"rev-vdW-DF2": 0.51, "r²SCAN+rVV10": 0.47, "optB88-vdW": 0.45, "RPBE": 0.0, "range": "0.51 eV, 143% of their mean size (0.06 eV without RPBE)", "signs": "too near zero to tell"}, "rates": {"about": "By transition-state theory, at kT/h over the highest in free energy of the top and the two sides, with no tunnelling, diffusion or count of equivalent paths. Where two fragments meet, a constant is per site, and is to be multiplied by both coverages. The adsorbate's atoms vibrate harmonically on a rigid slab, with imaginary modes and those under 50 cm⁻¹ raised to that, which understates the entropy of what is loosely bound.", "°C": [200, 300, 400], "forward": {"rev-vdW-DF2_zero_point_change_to_the_top_eV": -0.05, "rev-vdW-DF2_prefactor_over_the_top_at_300_°C_per_s": "2.4e+14", "log10_rate_constant_per_s": {"rev-vdW-DF2": [4.8, 6.6, 7.9], "r²SCAN+rVV10": [4.2, 6.1, 7.5], "optB88-vdW": [5.7, 7.3, 8.5], "RPBE": [7.5, 8.9, 9.8], "range": [3.3, 2.8, 2.3], "range_without_RPBE": [1.5, 1.2, 1.0]}}, "backward": {"rev-vdW-DF2_zero_point_change_to_the_top_eV": -0.02, "rev-vdW-DF2_prefactor_over_the_top_at_300_°C_per_s": "2.5e+12", "log10_rate_constant_per_s": {"rev-vdW-DF2": [8.0, 8.8, 9.4], "r²SCAN+rVV10": [7.0, 8.0, 8.7], "optB88-vdW": [8.3, 9.1, 9.6], "RPBE": [5.3, 6.6, 7.5], "range": [3.0, 2.5, 2.1], "range_without_RPBE": [1.3, 1.1, 0.9]}}}, "in_rev-vdW-DF2": {"apart": {"cyclo[CH(SiCl2)CHCHCHCH]*": "Si to 1 Si and 2 Ta; Cl to 1 Ta; C to 1 Si (×2); C to 1 Ta (×2)", "(Cp)*": "C to 1 Ta (×2); C to 1 Si", "SiCl2*": "Si to 1 Si and 1 Ta"}, "along_the_path": {"before": {"eV_against_the_top_on_the_structures_mesh": -0.74, "parting_Si2–C4_Å": 1.93, "bonded": "Si to 1 Si and 1 Ta; C to 1 Ta; C to 1 Si (×2)"}, "top": {"eV_against_the_top_on_the_structures_mesh": 0.0, "parting_Si2–C4_Å": 3.21, "bonded": "Si to 1 Si and 1 Ta; C to 1 Ta; C to 1 Si (×2)"}, "after": {"eV_against_the_top_on_the_structures_mesh": 0.0, "parting_Si2–C4_Å": 3.21, "bonded": "Si to 1 Si and 1 Ta; C to 1 Ta; C to 1 Si (×2)"}}, "at_the_top": {"bonds_to_the_slab_Å": {"Si2–Si(s)": [2.48], "Si2–Ta(s)": [2.54], "C8–Ta(s)": [2.46], "C10–Si(s)": [1.92], "C12–Si(s)": [2.08]}, "own_bonds_Å": {"Cl1–Si2": 2.1, "Si2–Cl3": 2.09, "C4–C6": 1.37, "C6–C8": 1.45, "C8–C10": 1.53, "C4–C12": 1.47, "C10–C12": 1.55}, "bader_charge_e": -1.5, "bader_charges_e": {"Cl1": -0.74, "Si2": 1.24, "Cl3": -0.73, "C4": -0.07, "C6": -0.04, "C8": -0.27, "C10": -0.62, "C12": -0.41}, "work_function_eV": {"clean": 4.94, "with_it": 4.89}, "d_band_centre_of_the_bonded_atoms_when_clean_eV": 0.62, "largest_move_of_a_slab_atom_Å": 0.22, "wavenumbers_cm-1": "41 54 75 102 119 126 132 152 176 225 238 272 307 478 508 548 569 716 748 771 813 879 893 937 975 996 1025 1071 1074 1126 1206 1250 1324 1453 2833 3025 3050 3086 3120", "structure_Å": "Cl1 0.00 0.00 2.58; Si2 -1.75 -0.67 1.62; Cl3 -2.72 -1.73 3.14; C4 -2.77 2.21 2.59; H5 -2.32 1.55 3.34; C6 -4.07 2.20 2.16; H7 -4.84 1.49 2.50; C8 -4.28 3.23 1.17; H9 -5.28 3.69 1.13; C10 -3.10 4.19 1.34; H11 -3.27 4.90 2.17; C12 -2.01 3.19 1.80; H13 -1.09 3.61 2.22; Ta(s) -2.52 -0.29 -0.76; Si(s) -0.91 -2.31 -0.04; Ta(s) -3.95 2.50 -1.16; Si(s) -2.90 5.13 -0.32; Si(s) -1.61 2.12 0.07"}}, "notes": ["Another path has a saddle in rev-vdW-DF2, at +0.19 eV from this top."], "run_times": ["a search for a fragment's poses with the learned potential PET-MAD (100 atoms): 816 s on 16 vCPUs (Intel Xeon).", "a search for a step's saddles with the learned potential PET-MAD (100 atoms): 957 s on 16 vCPUs (Intel Xeon).", "rev-vdW-DF2 search for a saddle and its ends in our DFT code, with the learned potential PET-MAD choosing the steps, 2 runs (100 atoms): 576 to 2,290 s each on 16 vCPUs (AMD EPYC).", "rev-vdW-DF2 relaxation of a slab in our DFT code (87 atoms): 36 s on 16 vCPUs (AMD EPYC).", "rev-vdW-DF2 single point on a slab in our DFT code, with a search for lower electronic states, 3 runs (87 to 100 atoms): 24 to 437 s each on 16 vCPUs (AMD EPYC).", "r²SCAN+rVV10 single point on a slab in our DFT code, with a search for lower electronic states, 2 runs (87 to 100 atoms): 135 to 239 s each on 16 vCPUs (AMD EPYC).", "optB88-vdW single point on a slab in our DFT code, with a search for lower electronic states, 2 runs (87 to 100 atoms): 43 to 175 s each on 16 vCPUs (AMD EPYC, Intel Xeon).", "RPBE single point on a slab in our DFT code, with a search for lower electronic states, 2 runs (87 to 100 atoms): 48 to 158 s each on 16 vCPUs (AMD EPYC, Intel Xeon).", "searches for saddles and their ends with a learned potential, and not DFT (100 atoms): 22 s on one shared H100.", "rev-vdW-DF2 force constants of an adsorbate by finite differences in our DFT code, 3 runs (100 atoms): 1,242 to 2,247 s each on 16 vCPUs (Intel Xeon)."]}